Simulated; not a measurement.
{"formula": "FrNaAg2Po2", "space_group": "P-3m1", "property": "refractive index and optical absorption", "method": {"name": "r²SCAN+rVV10 by independent particles, moved to HSE06's gap, without excitons, local fields, phonons or spin–orbit coupling", "program": "dft", "known_error": "In our test on PbTe, whose gap spin–orbit coupling nearly closes, this method falsely made it a solar cell of 28% efficiency."}, "notes": ["The onsets share the error of HSE06's gap. We have no test against measurement on compounds of Po or At, and in our tests on 56 of Tl, Pb or Bi, HSE06 without spin–orbit coupling missed the measured gap by 0.5 eV on average, and was usually too wide.", "The remaining notes are on the crystal's structure and ground state.", "Nearly all the compounds of Fr and Po from which the hull is built are copies of like elements' compounds, so a missing competing phase is likelier than usual.", "Without spin–orbit coupling, the gap in r²SCAN+rVV10 of a compound of Pb, Bi or Po can be far wider than the real one, as it is in PbTe and Bi₂Te₃.", "With spin–orbit coupling a gap in r²SCAN+rVV10 is usually too narrow, so it needn't be nearer the real one than the gap without."], "caution": "Some of these results are doubtful; see the notes after them.", "structure": {"cell": {"a": 4.945, "c": 9.3}, "sites": [["Fr", "1a", 0, 0, 0], ["Na", "1b", 0, 0, 0.5], ["Ag", "2d", "1/3", "2/3", 0.3625], ["Po", "2d", "1/3", "2/3", 0.7069]], "relaxed_in": "r²SCAN+rVV10", "starting_structure": "a guess, made by putting other elements into another crystal's structure, with its cell estimated from like compounds, by learned potentials and a fit to DFT's volumes"}, "values": {"refractive_index_at_long_wavelengths": 3.11, "electronic_permittivity": 9.64, "refractive_index_at_589_nm": 2.92, "birefringence_at_long_wavelengths": 0.496, "birefringence_at_589_nm": 0.001, "abbe_number": null, "onset_of_direct_absorption_at_1_per_μm_eV": 0.5, "onset_above_band_gap_eV": 0.03, "onset_of_direct_absorption_at_10_per_μm_eV": 1.66, "direct_absorption_at_589_nm_per_μm": 16, "efficiency_of_an_ideal_solar_cell_0.5_μm_thick_by_direct_absorption_percent": 12.6}, "ground_state": {"method": "r²SCAN+rVV10", "program": "dft", "energy_above_hull_meV_per_atom": 14, "magnetic_order": "none"}, "notes_on_the_results": {"notes": ["Spin–orbit coupling takes much of HSE06's gap, so this spectrum, which lacks it, may be far from the real one.", "Every transition is moved up by 0.28 eV, which makes the least direct gap 0.47 eV, as in HSE06. That is also its band gap.", "The transition across r²SCAN+rVV10's least direct gap, at Γ, is allowed: its Kane energy 2|p|²/m is 5.84 eV, as a mean over polarisations (8.8 across c and 0.00 along c). That is summed over the 2 transitions within about 0.03 eV of the lowest.", "Some polarisation reaches 1 per μm at 0.48 eV, and at 0.84 eV all of them do, a spread of 0.36 eV. By axis, it is first reached at 0.48 eV across c and 0.84 eV along c.", "Up to 7 eV, the mean ε₂, smoothed by 0.1 eV, has peaks of 11 at 3.9 eV and 8.7 at 5.0 eV.", "Light of 589 nm lies above the direct gap, so the index there is the real part of a complex one, which we haven't tested and which can change fast with the wavelength. The mean index doesn't rise from 656 nm to 486, where it is 3.03 and 2.96, so it has no Abbe number.", "Sunlight (AM1.5G) offers 66.8 mA/cm² above the band gap of 0.47 eV, of which a film 500 nm thick on a mirror, with no reflection at its front, absorbs 64.6. With only the radiative loss of a perfect absorber with that gap, a film's efficiency would be 12.6%. That is as uncertain as the absorption near the edge.", "The shift exceeds the gap that it corrects, so the strength of the absorption near the edge is uncertain. If p, d or f levels of Po form a band edge, spin–orbit coupling mixes them, which can shrink the spread between polarisations.", "Spin–orbit coupling, which is left out, leaves little or no band gap, and may move the onsets too. A solar cell's efficiency could be far from this one."]}, "run_times": {"this_property": ["HSE06 single point with band energies, 2 runs (6 atoms, 108 k-points): 35 s (bands at 4 k-points) and 36 s (bands at 1 k-point) on 32 vCPUs (Intel Xeon).", "r²SCAN+rVV10 single point with independent-particle optics, 2 runs (6 atoms, 196 k-points): 34 s (1 k-point for the optics, 9 empty bands) and 33 min (35 empty bands, k·p interpolation between the k-points) on 4 vCPUs (Intel Xeon).", "Together these used 2.8 vCPU-hours."]}}